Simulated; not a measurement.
{"formula": "Cs2MnV2O6Cl2", "space_group": "Cmm2", "property": "magnetic ordering temperature, exchange couplings and magnons", "method": {"name": "r²SCAN+U (U = 1.7 eV on Mn and 1 eV on V) fit to collinear orders' energies, with a classical Monte Carlo", "program": "The DFT code and UppASD 6.0.2", "known_error": "On oxides and fluorides with a U it was mostly too low, and came within a quarter of the measured ordering temperature for 7 of 9 in our first test but only 1 of 11 in a second, where it gave 0.1 to 2 times the measured one, and it was far too high for a ferromagnetic iodide."}, "notes": ["The couplings are from the energies of collinear orders, with the relaxed crystal held. 10 runs were made, in cells of up to 26 atoms. The k-meshes have 16 to 24 points.", "The Curie–Weiss temperature is much rougher than an ordering temperature, and can have the wrong sign where couplings compete.", "A coupling's neighbours are the number of such pairs that an atom of its first site has, on average.", "With the same couplings, quantum spins S would have mean-field and Curie–Weiss temperatures (S + 1)/S times as large as these classical ones.", "With a U the couplings and magnons may still be too strong. Classical spins order too low, which can hide that in the temperature.", "The remaining notes are on the crystal's structure and ground state.", "In our tests on oxides of divalent Mn or Ni, the gap in r²SCAN with a U was mostly too narrow, by up to 1.8 eV.", "r²SCAN+U can choose the wrong magnetic order, or give one to a crystal that really has none."], "caution": "Some of these results are doubtful; see the notes after them.", "values": {"neel_temperature_K": 24, "mean_field_temperature_K": 59, "curie_weiss_temperature_K": -61, "model_keeps_the_order": true, "magnon_bandwidth_meV": 6.1, "fastest_magnon_speed_km_per_s": 3.9, "mean_spins_with_what_they_induce_μB": {"Mn": 5.0}, "chief_couplings": [{"pair": "Mn–Mn", "distance_Å": 5.52, "neighbours": 2, "spins": "opposed", "J_meV": -3.42}, {"pair": "Mn–Mn", "distance_Å": 5.58, "neighbours": 2, "spins": "opposed", "J_meV": -4.31}, {"pair": "Mn–Mn", "distance_Å": 7.85, "neighbours": 4, "spins": "parallel", "J_meV": -0.06}, {"pair": "Mn–Mn", "distance_Å": 9.34, "neighbours": 4, "spins": "half opposed", "J_meV": 0.02}]}, "structure": {"cell": {"a": 5.584, "b": 17.832, "c": 5.52}, "sites": [["Cs", "4e", 0, 0.3717, 0], ["Mn", "2a", 0, 0, 0.4777], ["V", "4e", 0, 0.1988, 0.4928], ["O", "4c", 0.25, 0.25, 0.3769], ["O", "4e", 0, 0.1104, 0.3913], ["O", "4e", 0, 0.2006, 0.7856], ["Cl", "2a", 0, 0, 0.9203], ["Cl", "2b", 0, 0.5, 0.4769]], "relaxed_in": "r²SCAN+U (U = 1.7 eV on Mn and 1 eV on V)", "starting_structure": "a calculated one from the Materials Project"}, "ground_state": {"method": "r²SCAN+U", "program": "dft", "energy_above_hull_meV_per_atom": 4, "magnetic_order": "antiferromagnetic"}, "notes_on_the_results": {"notes": ["They are fitted to E = −Σ J e·e over pairs of unit vectors, so a positive J favours parallel spins. There are 4 couplings, out to 9.3 Å, which take in those of longer bonds. The fit misses the energies by 0.01 meV per spin, where those energies span 15 meV per spin.", "All of one atom's couplings add up to: Mn +15.2 meV. In such a sum each counts as positive where it favours this order. In the model, parallel spins lie 15 meV per spin above this order, with the structure held.", "In the model this order is stable against every small turn, so no spiral, canting or other order lies lower.", "In one direction its order has next to no stiffness, since its layers or chains are hardly coupled or since couplings cancel, and a lone layer or chain of such spins never quite orders. So the Monte Carlo's figure is only an estimate: the temperature at which the order spreads across the finite sample that was simulated, or across one of its layers. Whether and where the real crystal orders would depend on its anisotropy and on quantum fluctuations, which are left out.", "The magnons are from linear spin-wave theory without anisotropy. The long waves' speed in the slowest direction couldn't be settled."]}, "run_times": {"this_property": ["r²SCAN+U single point, 4 runs (26 atoms, spin-polarised): from 15 s (18 k-points) to 20 s (24 k-points) on 16 vCPUs (AMD EPYC), summing to 70 s.", "r²SCAN+U single point, 6 runs (26 atoms, spin-polarised): from 42 s (18 k-points) to 65 s (24 k-points) on 4 vCPUs (AMD EPYC), summing to 5.0 min.", "UppASD, classical Heisenberg Monte Carlo temperature scan with the model's ground state and spin waves (2 spins and 12 couplings per cell, supercells of some thousands of spins): 39 s on 16 vCPUs (AMD EPYC).", "Together these used 49 vCPU-minutes."]}}